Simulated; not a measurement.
{"formula": "Nd2MoO6", "space_group": "I4_1/acd", "property": "band gap under pressure", "method": {"name": "r²SCAN, from cells of slightly less and more volume with the shape and atoms relaxed, at 0 K", "program": "our DFT code", "known_error": "In our tests of r²SCAN on nine mostly stiff crystals without moments, the gap's dE/d ln V was on average 1.0 eV from the measured one and its dE/dP 7 meV per GPa, though a soft crystal's error per GPa can be many times that; none of those tests used our PAW files with 4f in the core."}, "notes": ["With 4f held in the core, the band edges are those of the other electrons, and the real crystal may have a 4f level between them.", "The remaining notes are on the crystal's structure and ground state.", "Nd is calculated as trivalent, with its 4f electrons held in the core, so their moment and levels are left out. Its PAW file is pslibrary's, regenerated with an added f projector that was set by agreement with VASP.", "The gap in r²SCAN is usually too narrow, but the 4f levels that are left out, above all Pr's and Tb's, can really lie inside a wide gap, and make the real one narrower still."], "values": {"gap_slope_with_pressure_meV_per_GPa": -47.0, "gap_slope_with_log_volume_eV": 5.31, "least_direct_gap_slope_with_log_volume_eV": 4.85, "hydrostatic_bulk_modulus_GPa": 113}, "structure": {"origin_choice": 2, "cell": {"a": 5.693, "c": 31.704}, "sites": [["Nd", "16d", 0, 0.25, 0.0381], ["Mo", "8a", 0, 0.25, 0.375], ["O", "16e", 0.2439, 0, 0.25], ["O", "32g", 0.1688, 0.0783, 0.8391]], "relaxed_in": "r²SCAN", "starting_structure": "a calculated one from the Materials Project"}, "ground_state": {"method": "r²SCAN", "program": "our DFT code", "energy_above_hull_meV_per_atom": 0, "band_gap_eV": 2.9, "magnetic_order_without_4f_moments": "none"}, "notes_on_the_results": {"notes": ["With 2% less and more volume (steps of 0.02 in ln V), and the shape and atoms relaxed, the pressure changes by +2.37 and −2.15 GPa, which is a bulk modulus of 113 GPa. Each 1% of volume changes a by 0.38% and c by 0.24%.", "The r²SCAN gap changes by −107 meV when squeezed and by +105 meV when stretched, so dE/d ln V is 5.31 eV and dE/dP is −47.0 meV per GPa.", "The least direct gap changes by −98 meV when squeezed and by +96 meV when stretched, so its dE/d ln V is 4.85 eV and its dE/dP is −42.9 meV per GPa."]}, "run_times": {"this_property": ["Our DFT code, r²SCAN relaxation in a fixed cell, 5 runs (36 atoms, 100 k-points): from 21 s (2 steps) to 43 s (5 steps) on 16 vCPUs (AMD EPYC), summing to 2.5 min.", "Our DFT code, r²SCAN single point with band energies, 3 runs (36 atoms, 25 k-points, bands at 31 k-points): 13 to 24 s each on 16 vCPUs (AMD EPYC), summing to 50 s.", "Together these used 54 vCPU-minutes."]}}